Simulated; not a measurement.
{"formula": "VGaAl", "space_group": "Cmmm", "property": "optical response and colour of a metal", "method": {"name": "r²SCAN", "program": "dft", "known_error": "In our tests on 21 metals, its reflectance near 633 nm missed the measured one by 4 percentage points in the median, but by 19 to 28 in copper, TiN and AuAl₂, and in an earlier test by 38 in VN."}, "notes": ["The spectrum is that of independent particles, without local fields or spin–orbit coupling. The free electrons' damping isn't calculated, but taken as 0.1 eV. The transitions between bands are smeared by 0.1 eV, and their lifetimes, which would smooth peaks and dips, are left out.", "A reflectance is a flat surface's at normal incidence, and the colour is that of its mirror reflection in daylight. They and ε are means over polarisations. The film is free-standing and has that mean ε, and the sunlight is AM1.5G. The sphere is far smaller than the wavelength, and a value for a range is a mean over photon energy. The dip is the lowest clear local minimum from 390 to 750 nm, and its place is only rough.", "The lowest plasmon is taken as the first energy at which ε₁ rises through zero with an ε₂ under 2, or under 5 if that zero is sharp. The strongest peak of energy loss can lie far higher. Over 8 eV ε₁ often grazes zero, so the plasmon can be many eV wide, and another zero could have counted. Its energy hasn't been tested against measurement."], "structure": {"cell": {"a": 5.333, "b": 12.847, "c": 2.684}, "sites": [["V", "4g", 0.2415, 0, 0], ["Ga", "4j", 0, 0.3532, 0.5], ["Al", "4j", 0, 0.1542, 0.5]], "relaxed_in": "r²SCAN", "starting_structure": "a calculated one from the Alexandria database"}, "values": {"unscreened_plasma_energy_of_free_electrons_eV": 3.44, "least_unscreened_plasma_energy_over_polarisations_eV": 1.55, "polarisation_of_plasmon_and_onset": "along c", "lowest_plasmon_eV": 17.03, "interband_onset_eV": null, "reflectance_percent": {"450 nm": 52, "550 nm": 50, "633 nm": 51, "650 nm": 51}, "permittivity_at_633_nm": {"ε1": 7.3, "ε2": 22}, "dip_in_reflectance": {"wavelength_nm": 520, "reflectance_percent": 49}, "interband_ε2": {"0.5 eV": 55, "0.75 eV": 50, "1 eV": 30, "1.25 eV": 22, "1.5 eV": 22, "2 eV": 22, "3 eV": 22, "5 eV": 17}, "colour_CIELAB": {"L*": 76, "a*": 2, "b*": -2, "C*": 3}, "sunlight_absorbed_by_an_opaque_piece_percent": 45, "daylight_through_a_10_nm_film_percent": 21, "width_of_hyperbolic_range_eV": 0.13, "absorption_of_a_small_sphere_in_water_um2_per_um3": {"400 to 700 nm": 10, "700 to 1350 nm": 5.2}, "mean_interband_ε2_from_800_to_2500_nm": 34}, "ground_state": {"method": "r²SCAN", "program": "dft", "energy_above_hull_meV_per_atom": 94, "magnetic_order": "none"}, "notes_on_the_results": {"notes": ["The free electrons' plasma energy is 3.44 eV (3.1 along a, 1.5 along b and 4.8 along c). The plasmon is given for light polarised along c, where the crystal conducts best. That polarisation's ε₁ first rises through zero at 1.28 eV, but with an ε₂ of 17 that is too damped to count as a plasmon. The lowest zero that is sharp, or has little loss, is the plasmon at 17.03 eV.", "Up to 8 eV, the mean ε₂ of the transitions between bands has a local peak of 17 at 4.9 eV. For light polarised along c, the ε₂ of the transitions between bands is already over 1 at 0.3 eV, the lowest energy that is looked at, so no onset is given. A clear window, in which it stays under 1 just above the plasmon, is looked for only where the plasmon lies under 5 eV.", "At 633 nm, depending on the polarisation, it reflects 53% along a, 50% along b and 52% along c, a contrast of 2 points by the unrounded values.", "Between 0.5 and 5 eV, a small sphere of it in water absorbs with its most prominent peak at 4.52 eV, where its cross-section for each volume is 45 μm² per μm³ and ε is −3.0 + 9.0i for the polarisation that absorbs most. The sphere's plasmon needs ε₁ near −3.5 and a small ε₂.", "From 0.32 eV to 0.45 eV the crystal is hyperbolic: ε₁ is negative for one polarisation and positive for another, and in both larger in size than ε₂. The loss matters least at 0.38 eV, where ε is −30 + 98i along a, 44 + 38i along b and −130 + 96i along c. Its lower end is set by the positive ε₁, and just beyond it ε is 36 + 38i along b. Its upper end is set by the positive ε₁, and just beyond it ε is 44 + 45i along b."]}, "run_times": {"this_property": ["r²SCAN single point with independent-particle optics (6 atoms, 640 k-points, 160-point k-mesh for the optics, 69 bands, k·p interpolation between the k-points): 79 s on 4 vCPUs (Intel Xeon)."]}}